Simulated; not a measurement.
{"conductor": "Al (fcc)", "space_group": "Fm-3m (225)", "shape": "a free-standing wire along [110]", "atoms_in_the_bare_cut's_repeat": "Al8", "nominal_diameter_nm_at_r²SCAN's_lattice": 0.76, "series": ["The wires of Al (fcc) along [110]", "Conductors' bare wires of about 0.8 nm in diameter"], "about": "The ballistic conductance counts the channels that are open along the current, with the atoms at rest. It's the most that this perfect periodic structure could pass, with ideal contacts, and isn't a resistivity: a real line conducts far less once it's longer than a mean free path, and roughness can scatter its surface's states most.", "method": "Plane-wave PAW DFT in VASP, in r²SCAN, PBEsol and RPBE, at 450 eV, with the datasets Al, about 11 Å of vacuum and no dipole correction. The structure is r²SCAN's, and in PBEsol and RPBE it's scaled evenly to that method's own bulk volume, without being relaxed again. The self-consistent run, which gives the work function, has a Gaussian smearing of 0.06 eV, and k-points that span 60 Å or more. In its fixed potential we took the bands and their slopes at 108 k-points in r²SCAN, on a mesh that is 6 times as fine near the Fermi level. Our own script then continued each level linearly across its cell of that mesh, found the chemical potential at 300 K, and averaged the number of open channels over the electrons' energies. The bulk's values are calculated likewise, along the same direction. The nominal diameter and cross-section are those of a cylinder that holds the conductor's atoms at the bulk's mean volume for an atom. The excess energy is at 0 K, over as much of the bulk crystal as its atoms make. 1 fΩ m² is 10⁻¹⁵ Ω m², and one quantum is 77.5 µS.", "structure_found_by": "Of the round cuts of about this diameter through the crystal, we took the one that breaks the fewest bonds for its girth, by a count of bonds and not by DFT. It keeps r²SCAN's bulk lattice along its axis, in the shortest repeat. PBEsol relaxed all its atoms, both as cut and from a shaken start with no symmetry. The shaken one ended no lower, to within 5 meV, so r²SCAN then relaxed the other. Longer repeats and other packings weren't searched, so it needn't be the lowest form, and a real wire might reconstruct or break up. r²SCAN's relaxation has 0.1 eV of smearing, and k-points that span 40 Å or more. With those it also tried a start with parallel moments and one with mixed signs. No moment of 0.1 μB stayed that lowers the cell by 3 meV, so the final runs start with no spin. r²SCAN was also searched again with its final run's settings, from parallel and mixed moments, and the lowest settled state is taken if it's over 3 meV lower, in that method alone and with no further relaxation. A gain of under 30 meV must also pass 3 meV on denser k-points. We also relaxed it once more from the start that gave r²SCAN's second state, but that didn't end clearly lower, so it isn't used.", "tests": "Our sums gave free electrons' exact conductance within 1% in one, two and three dimensions, but they can miscount at a node or a small gap, usually upwards, unless the mesh there is very fine. Several metals' bulk conductances are within about 1% of those that a second code, our DFT code, gave by another method, and CoSi's and CuAl2's within 3%. A finer mesh moved most tested bulks' by at most about 1%. In six wires, of Cu, Ru, Mo, NiAl, CoSi and NbAs, a cutoff of 600 eV, 5 Å more vacuum or denser k-points in the self-consistent run moved r²SCAN's conductance by at most 1.3%, its excess energy by 0.2% and its work function by 0.09 eV (2%). Two other settings matter more. ", "lab_check": "The conductance hasn't been checked against measurements. The work functions missed our check, on 24 clean faces of ten elements, in films of 1.5 nm or more, against Derry, Kern and Worth's recommended values (as arXiv:1902.07811 quotes them). On average r²SCAN's were 0.28 eV (5.9%) off, PBEsol's 0.20 eV (4.2%) and RPBE's 0.41 eV (8.7%), mostly too low, where our mark was 5%. Their changes between faces were 38 to 43% off, against a mark of 35%, though about 89% had the right sign.", "doubts": ["Some of these results are doubtful; see the notes after them."], "results": {"r²SCAN": {"ballistic_conductance_along": {"[110]": {"in_quanta_of_2e2_over_h": 11.6, "per_area_of_the_cross_section_per_fOhm_m2": 1.99, "the_bulk's_per_fOhm_m2": 1.37, "over_the_bulk's": 1.45, "quanta_with_the_chemical_potential_shifted_by_eV": {"-0.2": 9.91, "-0.1": 9.44, "+0.1": 10.5, "+0.2": 9.88}, "conductivity_over_the_bulk's_if_all_states_had_one_lifetime": 1.01}}, "the_bulk's_density_of_states": 0.375, "work_function_eV": 4.3, "excess_energy_eV_per_atom": 0.588, "excess_energy_per_nominal_surface_J_m2": 1.12, "another_state_of_the_spins": {"from": "larger starting moments", "moments_muB": {"least": 0.01, "most": 0.03, "sum": 0.13}, "check": "With k-points that span 150 Å, starting from larger moments lowered the cell by 0.91 meV at best, perhaps in another state. That is under 3 meV, so the relaxation's own state is kept.", "conductance_per_area_per_fOhm_m2": {"[110]": 1.86}}}, "PBEsol": {"lengths_scaled_by": 1.0072, "ballistic_conductance_along": {"[110]": {"in_quanta_of_2e2_over_h": 11.6, "per_area_of_the_cross_section_per_fOhm_m2": 1.96, "the_bulk's_per_fOhm_m2": 1.46, "over_the_bulk's": 1.35, "quanta_with_the_chemical_potential_shifted_by_eV": {"-0.2": 10.4, "-0.1": 10.3, "+0.1": 11.6, "+0.2": 10.8}, "conductivity_over_the_bulk's_if_all_states_had_one_lifetime": 1.0}}, "density_of_states_at_the_chemical_potential_per_eV_and_atom_of_the_conductor": 0.654, "the_bulk's_density_of_states": 0.405, "work_function_eV": 4.26, "excess_energy_eV_per_atom": 0.616, "excess_energy_per_nominal_surface_J_m2": 1.16}, "RPBE": {"lengths_scaled_by": 1.0187, "ballistic_conductance_along": {"[110]": {"in_quanta_of_2e2_over_h": 11.5, "per_area_of_the_cross_section_per_fOhm_m2": 1.92, "the_bulk's_per_fOhm_m2": 1.44, "over_the_bulk's": 1.33, "quanta_with_the_chemical_potential_shifted_by_eV": {"-0.2": 10.3, "-0.1": 10.5, "+0.1": 11.8, "+0.2": 10.8}, "conductivity_over_the_bulk's_if_all_states_had_one_lifetime": 0.996}}, "density_of_states_at_the_chemical_potential_per_eV_and_atom_of_the_conductor": 0.654, "the_bulk's_density_of_states": 0.411, "work_function_eV": 4.19, "excess_energy_eV_per_atom": 0.489, "excess_energy_per_nominal_surface_J_m2": 0.9}}, "agreement_on_the_conductance_per_area": {"[110]": {"range_across_methods_as_percent_of_their_mean": 4, "it_is": "above the bulk's in every method"}}, "inside_the_wire": {"about": "In r²SCAN. The shares of the conductance along [110] weigh each state by its projections on the atoms' spheres, which favour d orbitals.", "a_bond_joins_atoms_of_the_ideal_cut_within_A": 3.38, "percent_of_the_bulk's_bonds_lost": 33, "mean_change_in_a_bond's_length_percent": -0.2, "widest_distance_across_between_nuclei_A": 6.2, "percent_of_atoms_that_lost_a_bond": 88, "percent_of_the_conductance_on_those": 91}, "structure_in_r²SCAN": {"repeat_A": [[2.8202, 0.0, 0.0]], "currents'_directions": {"[110]": [1.0, 0.0, 0.0]}, "atoms_A": [["Al", 0.0, 4.1, 7.511], ["Al", 1.41, 6.583, 7.556], ["Al", 1.41, 4.969, 9.837], ["Al", 1.41, 3.179, 5.203], ["Al", 1.41, 1.617, 7.413], ["Al", 0.0, 5.648, 5.312], ["Al", 0.0, 2.542, 9.704], ["Al", 0.0, 7.363, 9.819]]}, "notes_on_the_results": {"doubts": ["In r²SCAN two starts ended in different states of the spins. "]}, "run_times": ["r²SCAN relaxation of a bulk crystal, in VASP, 2 runs (1 atoms): 12 to 28 s each on 16 vCPUs (AMD EPYC).", "r²SCAN bands of a bulk crystal, in VASP (1 atoms): 173 s on 16 vCPUs (AMD EPYC).", "PBEsol relaxation of a bulk crystal, in VASP, 2 runs (1 atoms): 6 to 7 s each on 16 vCPUs (AMD EPYC).", "PBEsol bands of a bulk crystal, in VASP (1 atoms): 65 s on 16 vCPUs (AMD EPYC).", "RPBE relaxation of a bulk crystal, in VASP, 2 runs (1 atoms): 6 to 8 s each on 16 vCPUs (AMD EPYC).", "RPBE bands of a bulk crystal, in VASP (1 atoms): 56 s on 16 vCPUs (AMD EPYC).", "PBEsol relaxation of a wire, in VASP, 2 runs (8 atoms): 36 to 39 s each on 16 vCPUs (AMD EPYC).", "r²SCAN relaxation of a wire, in VASP (8 atoms): 90 s on 16 vCPUs (AMD EPYC).", "r²SCAN single point of a wire, in VASP, 7 runs (8 atoms): 83 to 375 s each on 16 vCPUs (AMD EPYC, Intel Xeon).", "r²SCAN bands of a wire, in VASP, 2 runs (8 atoms): 590 to 690 s each on 16 vCPUs (AMD EPYC).", "r²SCAN single point of a bulk crystal, in VASP (1 atoms): 85 s on 16 vCPUs (AMD EPYC).", "PBEsol bands of a wire, in VASP (8 atoms): 179 s on 16 vCPUs (Intel Xeon).", "PBEsol single point of a bulk crystal, in VASP (1 atoms): 26 s on 16 vCPUs (AMD EPYC).", "RPBE bands of a wire, in VASP (8 atoms): 206 s on 16 vCPUs (Intel Xeon).", "RPBE single point of a bulk crystal, in VASP (1 atoms): 42 s on 16 vCPUs (AMD EPYC).", "r²SCAN relaxation and then bands of a wire, in VASP (8 atoms): 2,369 s on 16 vCPUs (AMD EPYC)."]}